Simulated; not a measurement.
{"formula": "LuAuS2", "space_group": "P6_3/mmc", "property": "relaxed structure and formation energy", "method": {"name": "r²SCAN+rVV10", "program": "our DFT code"}, "notes": ["A learned potential took the relaxation's first steps, and DFT finished it. No distortion of lower symmetry was looked for, except any that an order of spins or orbitals brings, so the crystal may be unstable against one.", "The values with spin–orbit coupling rest on a further run, with no atom moved. All the others leave it out. In our tests on six compounds, our DFT code and VASP differed by 0.01 eV per atom on average in the coupling's effect on the formation energy.", "The hull is built from a list of measured and predicted phases of these elements, in the same method. Most of those were relaxed by a learned potential and then loosely by DFT, which in a few left the potential's cell as it was.", "In our tests the cohesive energies of 22 transition metals missed by 0.4 eV per atom on average, and a compound carries its elements' errors in proportion.", "The formation energy is relative to hcp Lu (ferromagnetic in r²SCAN+rVV10, unlike the real metal; the moments lower that metal by about 25 meV per Lu atom), fcc Au and orthorhombic S₈.", "The gap in r²SCAN+rVV10 is typically 20 to 30% too narrow, by our tests.", "With spin–orbit coupling a gap in r²SCAN+rVV10 is usually too narrow, so it needn't be nearer the real one than the gap without."], "values": {"formation_energy_eV_per_atom": -1.426, "energy_above_hull_meV_per_atom": 56, "cohesive_energy_eV_per_atom": 5.06, "band_gap_eV": 1.77, "gap_is_direct": false, "least_direct_gap_eV": 1.94, "density_g_per_cm3": 7.36, "volume_Å3_per_atom": 24.61, "magnetic_order": "none", "formation_energy_with_spin_orbit_eV_per_atom": -1.41, "band_gap_with_spin_orbit_eV": 1.58, "least_direct_gap_with_spin_orbit_eV": 1.78, "dimensions_of_bonding": 3, "is_polar": false, "nearest_neighbours_Å": {"Au–S": 2.28, "Lu–S": 2.66}, "neighbours": {"Lu": "6 S at 2.66 Å [LuS₆ octahedron, angles 85 to 95°]", "Au": "2 S at 2.28 Å (180° apart)", "S": "1 Au at 2.28 Å and 3 Lu at 2.66 Å"}, "shortest_distances_of_other_pairs_Å": {"Lu–Lu": 3.93, "Au–Au": 3.93}, "lowest_mixture_of_other_formulas": [{"formula": "Lu2S3", "space_group": "Fddd", "share_of_atoms": 0.625, "formation_energy_eV_per_atom": -2.335, "structure_is_by_analogy": true}, {"formula": "AuS", "space_group": "C2/m", "share_of_atoms": 0.25, "formation_energy_eV_per_atom": -0.089, "structure_is_from": "our own calculations"}, {"formula": "Au", "share_of_atoms": 0.125}], "energy_above_that_mixture_meV_per_atom": 56}, "structure": {"cell": {"a": 3.93, "c": 14.719}, "sites": [["Lu", "2a", 0, 0, 0], ["Au", "2c", "1/3", "2/3", 0.25], ["S", "4f", "1/3", "2/3", 0.0949]], "relaxed_in": "r²SCAN+rVV10", "before_relaxation": {"source": "a calculated one, made by putting other elements into a structure from the Materials Project or the Crystallography Open Database and relaxing it with the learned potential PET-OMat", "space_group": "P6_3/mmc", "cell": {"a": 4.018, "c": 14.637}, "sites": [["Lu", "2a", 0, 0, 0], ["Au", "2c", "1/3", "2/3", 0.25], ["S", "4f", "1/3", "2/3", 0.093]]}}, "notes_on_the_results": {"notes": ["Through its 6 S, Lu shares edges with 6 Lu. That count leaves out Au.", "Another structure of this formula, one built by analogy in space group Pnma, lies 20 meV per atom below the crystal. That structure has a formation energy of −1.446 eV per atom and 22.2 Å³ per atom, and is listed with 16 atoms in its primitive cell. On its own mesh of k-points, that structure's gap is 2.3 eV in r²SCAN+rVV10.", "No moments survive from a start with parallel spins.", "The band gap is indirect, from Γ to M. The least direct gap lies at Γ."], "on_the_method": {"known_error": "On compounds with a large volume per atom in our tests, it missed measured formation enthalpies by 0.06 eV per atom and volumes by 1.7% on average. Its competing phases and elements may have used any of our builds. Put on one zero, their energies agreed within 0.13 meV per atom in nine of ten, but about one magnetic run in fifty ended in another state."}}, "run_times": {"relaxation_and_ground_state": ["The learned potential PET-MAD, first guess at the structure, which DFT may not use (8 atoms): 15 s on 4 vCPUs (AMD EPYC).", "Our DFT code, r²SCAN+rVV10 single point, 3 runs (8 atoms): from 6 s (300 k-points) to 13 s (72 k-points, spin-polarised) on 4 vCPUs, summing to 25 s.", "Our DFT code, r²SCAN+rVV10 relaxation (8 atoms, 72 k-points, 5 steps): 7 s on 4 vCPUs (AMD EPYC).", "Our DFT code, r²SCAN+rVV10 single point with band energies, 2 runs (8 atoms, 72 k-points): 8 s (bands at 56 k-points) and 9 s (bands at 18 k-points) on 4 vCPUs.", "Our DFT code, r²SCAN+rVV10+SOC single point with band energies, 2 runs (8 atoms, 50 k-points): 8 s (with a search for the band edges over many further k-points) and 9 s (bands at 9 k-points) on 16 vCPUs (Intel Xeon).", "Together these used 8.8 vCPU-minutes."]}}